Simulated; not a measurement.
{"formula": "Ba3CoSn2O9", "space_group": "P-3m1", "property": "altermagnetism and spin splitting", "method": {"name": "r²SCAN+U (U = 2.3 eV on Co)", "program": "dft", "known_error": "Its classing of a given order agreed with a second analysis for all 137 antiferromagnets in our tests, so it is as sure as the calculated order and structure."}, "notes": ["These values belong to the calculated collinear order, which may well not be the real one, and another order would have others.", "The values leave out spin–orbit coupling.", "The remaining notes are on the crystal's structure and ground state.", "In our tests on oxides, the gap in r²SCAN with a U missed measured ones by 0.5 eV on average, and was about as often too wide as too narrow.", "r²SCAN+U can choose the wrong magnetic order, or give one to a crystal that really has none."], "caution": "The crystal's structure or ground state is in some doubt; see the notes after the results.", "structure": {"cell": {"a": 5.767, "c": 7.069}, "sites": [["Ba", "1a", 0, 0, 0], ["Ba", "2d", "1/3", "2/3", 0.3385], ["Co", "1b", 0, 0, 0.5], ["Sn", "2d", "1/3", "2/3", 0.8301], ["O", "3e", 0.5, 0, 0], ["O", "6i", 0.1628, 0.8372, 0.6615]], "relaxed_in": "r²SCAN+U (U = 2.3 eV on Co)", "starting_structure": "a calculated one from the Alexandria database"}, "values": {"is_altermagnet": false, "largest_spin_moment_within_a_sphere_μB": 3.21}, "ground_state": {"method": "r²SCAN+U", "program": "dft", "energy_above_hull_meV_per_atom": 93, "magnetic_order": "antiferromagnetic", "kind_of_order_is_decided_in_this_method": false}, "notes_on_the_results": {"notes": ["In the calculated order, spins are opposed in 2/3 of the Co–Co pairs at 5.77 Å and in none at 7.07 Å. The real crystal's pattern can be another.", "It isn't an altermagnet, since a translation takes one spin's atoms to the other's, which makes the two spins' bands the same at every k-point. None of the orders that were searched is one.", "The remaining notes are on the crystal's structure and ground state.", "A non-collinear magnetic order, of which none was calculated, is likely to be lower."]}}